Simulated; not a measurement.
{"material": "amorphous SiO₂/largely crystalline HfO₂ with an oxide layer of 75% Na and 25% Mo", "family": "dipole layers between amorphous silica and largely crystalline hafnia", "design": {"dopant": "Na", "codopant": "Mo", "share": 25}, "added_cations_1e14_per_cm2": {"Mo": 1.81, "Na": 5.44}, "method": "Learned potentials made this structure. NEP89 quenched the two films, and PET-MAD relaxed them, and then, with every mass set to 25 u, melted the middle of the stack at 5000 K, held it at 3200 K for 4.5 ps, cooled it to 1400 K in 9 ps and then to 100 K, and relaxed it. r²SCAN at 500 eV (PAW, Γ point, dipole correction) then relaxed it for up to 12 steps, towards 0.12 eV/Å. Atoms tagged 0 stayed where the potentials put them, and those tagged 2 moved as one body. The undoped stacks' and crystalline oxides' values were calculated beforehand in the DFT code, with the same PAW files. A threshold shift is the vacuum step of a blank, which is the same stack with a layer of HfO₂, less this stack's.", "check_against_measurements": "This method missed its check: for six elements, differences between mean shifts were 0.32 V off, where 0.25 was allowed and predicting no change gives 0.44. That supports a large change's direction, and not its size. The other quantities are unchecked. No measured shift was compared for Mo. No measured shift was compared for Na.", "limits": "There is no silicon channel, gate metal or fixed charge, and the layer was put at the interface by hand. The potentials have no explicit long-range electrostatics. PET-MAD's energies favour large dipoles more than r²SCAN's do, so it probably exaggerates differences between layers. The slab's free faces can set its gap. The melt's height is fixed by an assumed volume for each oxide, which the added thickness mostly repeats.", "note": "This is one small glass. Its step scatters from glass to glass by 0.6 to 1.2 V, depending on the layer, so only the mean of many is a prediction. A state's shares are as the DFT code divides it among the atoms, and another division would give other shares.", "zero_of_the_shifts": "The blank only adds HfO₂ to HfO₂, which should shift nothing, yet its vacuum step lies 0.26 ± 0.05 V from that of the stack with no layer, for an unknown cause. So the zero of these shifts is unsure by about that much, and those from the blank were mostly more negative than the measured ones.", "threshold_shift_of_all_cells_V": {"mean": -1.388, "standard_error": 0.07, "cells": 127, "mean_from_the_stack_with_no_layer": -1.122}, "r2SCAN": {"vacuum_step_hafnia_less_silica_eV": -0.57, "slab_gap_eV": 3.571, "highest_filled_state_shares": {"O": 0.93, "Si": 0.06, "Hf": 0.0, "Mo": 0.0, "Na": 0.01}, "lowest_empty_state_shares": {"O": 0.42, "Si": 0.01, "Hf": 0.03, "Mo": 0.54, "Na": 0.01}, "threshold_shift_V": -1.11, "largest_force_left_eV_per_angstrom": 0.119, "dopants": {"Mo": {"effective_coordination_number": 3.9, "oxygen_bond_angstrom": 1.771, "share_of_its_oxygens_on_Si": 0.33, "share_of_its_oxygens_on_Hf": 0.22}, "Na": {"effective_coordination_number": 4.72, "oxygen_bond_angstrom": 2.403, "share_of_its_oxygens_on_Si": 0.58, "share_of_its_oxygens_on_Hf": 0.38}}, "Si_O_Si_bridges": 43, "oxygens_on_one_Si": 10, "O_O_bonds": 0}, "structure_from_the_learned_potentials": {"cell_angstrom": [10.5, 10.5, 29.0], "elements": "O O Si O O Si O Si Si O O O Si O O O O O O O O O O Si O O O O O Si Si O Si Si O O O O Si O O O O Si Si O Si Si Si O O Si Si O Si O O O Si O O O Si O Si O O Si O O O Si O O Hf O O O Hf O Hf O O O O O O Hf O O Hf O O O O O Hf O Hf O Hf O Hf O Hf Hf O Hf Hf Hf O Hf O O Hf O O Hf O Hf O Hf O O O O O O O O Hf Hf O Hf O O O O Hf O Hf O O O Mo O O O Na Na Na O O Mo Na O O Na Na O O", "tags": "10111001000001111011110001100110010111100010001010000010110100100001101012122121121112211211112112221122221222212121212211221221111211122221121211111111111111111", "positions_angstrom": [[6.886, 7.81, 11.722], [4.267, 9.809, 8.92], [1.908, 9.743, 12.383], [0.411, 10.466, 12.505], [9.437, 8.599, 13.431], [1.011, 0.326, 6.872], [6.202, 9.382, 6.999], [6.737, 0.925, 12.492], [4.406, 6.244, 7.341], [1.91, 1.123, 5.771], [3.037, 5.492, 7.732], [6.726, 3.792, 5.312], [10.164, 8.204, 6.76], [0.956, 6.294, 10.234], [8.215, 0.421, 13.103], [6.031, 10.198, 11.67], [7.011, 1.968, 11.344], [7.624, 4.59, 7.73], [2.527, 8.149, 9.633], [5.748, 1.436, 13.618], [2.774, 9.929, 13.763], [2.436, 10.396, 10.914], [8.337, 10.475, 7.99], [10.288, 6.881, 9.301], [7.386, 8.302, 9.038], [1.942, 3.949, 9.493], [8.848, 9.514, 11.02], [5.408, 3.419, 7.593], [9.9, 5.67, 8.295], [2.908, 7.474, 11.06], [5.599, 8.765, 12.233], [10.489, 1.35, 7.578], [3.357, 1.663, 6.298], [1.812, 4.983, 10.761], [8.288, 2.269, 6.658], [3.204, 5.875, 11.035], [1.306, 4.26, 12.035], [4.798, 4.046, 16.188], [7.995, 8.196, 10.547], [9.252, 4.658, 5.808], [2.946, 2.609, 7.579], [0.332, 9.541, 6.146], [4.366, 8.048, 11.506], [2.288, 4.052, 7.907], [7.985, 3.82, 6.339], [8.599, 2.178, 9.294], [7.936, 3.009, 10.554], [4.647, 9.438, 7.378], [2.725, 9.74, 9.41], [0.233, 6.815, 6.125], [1.908, 10.267, 8.097], [6.268, 4.406, 8.583], [8.918, 1.454, 7.896], [4.84, 5.424, 5.975], [8.3, 2.474, 16.282], [10.433, 8.205, 8.374], [5.241, 8.981, 13.8], [9.056, 3.677, 11.38], [7.622, 9.087, 7.653], [9.092, 7.023, 10.419], [4.16, 0.255, 6.525], [5.475, 5.844, 8.55], [9.349, 9.928, 12.513], [4.175, 7.852, 7.131], [10.364, 5.351, 6.763], [8.543, 8.26, 6.6], [1.026, 4.237, 6.906], [4.032, 9.455, 14.871], [5.629, 4.313, 13.548], [4.233, 2.712, 5.381], [6.664, 4.017, 10.07], [5.255, 3.833, 5.997], [2.823, 4.055, 19.369], [6.703, 0.731, 23.628], [6.812, 2.436, 19.576], [6.706, 4.23, 23.638], [1.452, 0.729, 23.629], [8.077, 0.728, 19.762], [2.747, 9.471, 23.26], [2.672, 1.85, 17.708], [7.002, 6.062, 19.524], [9.473, 2.478, 21.869], [5.563, 0.648, 20.005], [0.324, 9.568, 18.077], [8.361, 6.113, 17.947], [9.144, 7.73, 23.681], [6.751, 5.977, 21.676], [4.457, 4.397, 18.189], [5.566, 4.354, 19.954], [6.748, 9.48, 21.671], [1.667, 5.793, 19.554], [0.306, 0.724, 20.011], [3.248, 6.319, 18.401], [5.725, 6.032, 17.855], [6.752, 2.487, 21.674], [0.348, 5.901, 18.088], [9.519, 4.31, 18.256], [1.5, 5.975, 21.676], [2.75, 2.474, 23.262], [6.704, 7.732, 23.63], [6.952, 9.451, 19.533], [8.061, 4.22, 19.669], [7.999, 9.477, 23.255], [4.22, 9.473, 21.869], [0.086, 0.728, 22.155], [8.0, 2.476, 23.259], [5.672, 9.551, 17.913], [8.0, 5.977, 23.262], [2.748, 5.972, 23.264], [0.085, 7.727, 22.156], [3.893, 7.724, 23.687], [4.184, 0.638, 18.279], [3.898, 4.223, 23.688], [8.227, 7.737, 19.884], [5.334, 7.725, 22.159], [0.636, 7.716, 19.941], [4.222, 5.975, 21.876], [9.461, 0.658, 18.246], [1.451, 7.724, 23.632], [0.088, 4.228, 22.159], [6.902, 2.534, 15.521], [1.617, 9.625, 19.604], [9.144, 0.725, 23.68], [9.471, 9.479, 21.863], [0.066, 2.483, 18.153], [3.892, 0.719, 23.682], [1.502, 2.484, 21.675], [9.112, 1.07, 16.177], [0.358, 4.218, 20.029], [2.879, 0.742, 19.903], [4.507, 7.814, 17.758], [5.339, 4.227, 22.163], [5.255, 2.449, 18.258], [1.652, 2.372, 19.417], [3.175, 9.165, 18.452], [4.224, 2.477, 21.875], [1.498, 9.476, 21.673], [9.148, 4.226, 23.682], [5.334, 0.725, 22.157], [5.602, 7.734, 19.907], [9.624, 7.756, 18.344], [1.455, 4.227, 23.637], [8.336, 9.39, 17.984], [9.472, 5.978, 21.872], [8.801, 7.645, 14.896], [1.843, 8.127, 12.136], [7.977, 2.37, 17.915], [3.918, 8.144, 15.845], [7.02, 5.267, 15.989], [9.88, 5.115, 12.715], [6.788, 10.432, 15.908], [4.246, 0.209, 15.866], [7.273, 8.159, 15.48], [5.139, 3.057, 14.626], [0.443, 2.391, 11.248], [9.073, 3.894, 16.27], [8.599, 6.014, 14.364], [5.509, 5.455, 11.597], [2.171, 1.436, 15.58], [3.5, 2.693, 14.271], [9.943, 7.725, 16.224]]}, "structure_after_r2SCAN": {"cell_angstrom": [10.5, 10.5, 29.0], "elements": "O O Si O O Si O Si Si O O O Si O O O O O O O O O O Si O O O O O Si Si O Si Si O O O O Si O O O O Si Si O Si Si Si O O Si Si O Si O O O Si O O O Si O Si O O Si O O O Si O O Hf O O O Hf O Hf O O O O O O Hf O O Hf O O O O O Hf O Hf O Hf O Hf O Hf Hf O Hf Hf Hf O Hf O O Hf O O Hf O Hf O Hf O O O O O O O O Hf Hf O Hf O O O O Hf O Hf O O O Mo O O O Na Na Na O O Mo Na O O Na Na O O", "tags": "10111001000001111011110001100110010111100010001010000010110100100001101012122121121112211211112112221122221222212121212211221221111211122221121211111111111111111", "positions_angstrom": [[6.875, 7.728, 11.665], [4.267, 9.809, 8.92], [1.836, 9.688, 12.277], [0.36, 10.442, 12.401], [9.294, 8.59, 13.249], [1.011, 0.326, 6.872], [6.202, 9.382, 6.999], [6.634, 0.811, 12.246], [4.406, 6.244, 7.341], [1.91, 1.123, 5.771], [3.037, 5.492, 7.732], [6.726, 3.792, 5.312], [10.164, 8.204, 6.76], [0.981, 6.292, 10.207], [8.138, 0.443, 12.858], [5.985, 10.056, 11.431], [6.748, 1.874, 11.084], [7.624, 4.59, 7.73], [2.535, 8.097, 9.535], [5.669, 1.173, 13.448], [2.705, 9.838, 13.635], [2.405, 10.355, 10.85], [8.337, 10.475, 7.99], [10.288, 6.881, 9.301], [7.386, 8.302, 9.038], [1.89, 3.92, 9.474], [8.844, 9.503, 10.874], [5.408, 3.419, 7.593], [9.9, 5.67, 8.295], [2.822, 7.379, 10.969], [5.551, 8.665, 12.086], [10.489, 1.35, 7.578], [3.357, 1.663, 6.298], [1.736, 4.919, 10.776], [8.288, 2.269, 6.658], [3.14, 5.782, 11.036], [1.189, 4.153, 11.996], [4.681, 3.838, 15.719], [7.998, 8.154, 10.52], [9.252, 4.658, 5.808], [2.946, 2.609, 7.579], [0.332, 9.541, 6.146], [4.322, 7.912, 11.397], [2.288, 4.052, 7.907], [7.985, 3.82, 6.339], [8.599, 2.178, 9.294], [7.856, 2.923, 10.579], [4.647, 9.438, 7.378], [2.725, 9.695, 9.377], [0.233, 6.815, 6.125], [1.908, 10.267, 8.097], [6.268, 4.406, 8.583], [8.918, 1.454, 7.896], [4.84, 5.424, 5.975], [8.361, 2.276, 15.72], [10.433, 8.205, 8.374], [5.213, 8.944, 13.639], [8.937, 3.35, 11.592], [7.622, 9.087, 7.653], [9.094, 6.99, 10.397], [4.16, 0.255, 6.525], [5.475, 5.844, 8.55], [9.299, 9.935, 12.372], [4.175, 7.852, 7.131], [10.364, 5.351, 6.763], [8.543, 8.26, 6.6], [1.026, 4.237, 6.906], [3.933, 9.298, 14.673], [5.482, 4.106, 13.073], [4.233, 2.712, 5.381], [6.727, 4.072, 10.064], [5.255, 3.833, 5.997], [2.877, 3.844, 19.216], [6.729, 0.412, 23.096], [6.965, 2.176, 19.055], [6.732, 3.912, 23.106], [1.478, 0.41, 23.096], [8.126, 0.445, 19.123], [2.773, 9.153, 22.727], [3.085, 2.152, 17.378], [7.02, 5.688, 18.986], [9.499, 2.16, 21.336], [5.61, 0.339, 19.495], [0.432, 9.283, 17.479], [8.407, 5.714, 17.402], [9.17, 7.412, 23.148], [6.777, 5.659, 21.144], [4.362, 3.884, 17.776], [5.612, 3.952, 19.45], [6.774, 9.162, 21.138], [1.694, 5.514, 19.04], [0.324, 0.432, 19.478], [3.244, 5.938, 17.866], [5.725, 5.633, 17.396], [6.778, 2.168, 21.142], [0.411, 5.578, 17.541], [9.593, 3.977, 17.711], [1.526, 5.656, 21.144], [2.776, 2.156, 22.73], [6.73, 7.413, 23.097], [7.019, 9.131, 18.992], [8.154, 3.928, 19.216], [8.025, 9.159, 22.722], [4.246, 9.155, 21.336], [0.112, 0.41, 21.622], [8.026, 2.158, 22.726], [5.747, 9.245, 17.41], [8.026, 5.659, 22.729], [2.774, 5.654, 22.731], [0.111, 7.409, 21.623], [3.919, 7.406, 23.154], [4.332, 0.384, 17.805], [3.924, 3.904, 23.156], [8.24, 7.381, 19.308], [5.36, 7.406, 21.626], [0.632, 7.416, 19.402], [4.248, 5.656, 21.343], [9.552, 0.342, 17.66], [1.477, 7.406, 23.099], [0.114, 3.909, 21.626], [6.958, 2.611, 15.043], [1.638, 9.313, 19.067], [9.17, 0.406, 23.147], [9.497, 9.16, 21.331], [0.303, 2.111, 17.498], [3.918, 0.401, 23.149], [1.528, 2.166, 21.143], [8.975, 0.763, 15.647], [0.36, 3.882, 19.457], [2.856, 0.483, 19.224], [4.552, 7.433, 17.376], [5.365, 3.908, 21.63], [5.547, 2.088, 17.652], [1.706, 2.16, 18.953], [3.298, 8.798, 18.146], [4.25, 2.159, 21.343], [1.524, 9.157, 21.14], [9.173, 3.907, 23.15], [5.359, 0.406, 21.624], [5.631, 7.415, 19.371], [9.657, 7.394, 17.805], [1.481, 3.909, 23.104], [8.443, 9.062, 17.465], [9.498, 5.659, 21.34], [8.682, 7.338, 14.476], [1.768, 8.082, 12.012], [8.198, 2.295, 17.388], [3.831, 7.931, 15.523], [6.933, 4.97, 15.517], [9.948, 4.166, 13.384], [6.791, 10.151, 15.396], [4.118, 0.042, 15.698], [7.177, 7.767, 15.18], [5.023, 2.888, 14.198], [0.387, 2.33, 10.987], [9.379, 3.544, 15.612], [8.449, 5.776, 13.79], [5.491, 5.562, 11.429], [2.08, 1.56, 15.42], [3.399, 2.454, 13.82], [9.935, 7.302, 15.704]]}, "run_times": ["melt and quench of 2 cells with the learned potential PET-MAD, 64 runs (161 atoms): 1,928 to 7,036 s each on 4 vCPUs (AMD EPYC, Intel Xeon).", "r²SCAN relaxation, 127 runs (161 atoms): 103 to 718 s each on 16 vCPUs (AMD EPYC, Intel Xeon).", "HSE06 single point, 4 runs (161 atoms): 745 to 790 s each on 16 vCPUs (AMD EPYC, Intel Xeon)."]}